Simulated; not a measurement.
{"step": "PtCl2* + H* → PtCl* + HCl*", "face": "PtSi(011)", "about": "Part of a network of reactions for the thermal atomic layer deposition of PtSi on itself. The slab was cut from the crystal at rev-vdW-DF2's lattice (a = 5.657, b = 3.626, c = 5.967 Å), and is 8.2 Å thick, with its lowest 50% of atoms held and Si outermost. In rev-vdW-DF2 it had the lowest surface energy of 37 endings of 9 low-index faces that aren't polar, each in its smallest cell, at chemical potentials midway between those of the film's equilibria with its two neighbouring solids. In rev-vdW-DF2's tests of this slab with Cl, CO and an adatom, a finer k-mesh than the energies' moved an energy of adsorption by up to 0.02 eV (1.4%), and more held layers by 0.11 eV (9.7%), where the percentages are of those energies' mean size.", "method": "Plane-wave PAW DFT in our DFT code. rev-vdW-DF2 made the structures and vibrations, from starts that learned potentials proposed, and r²SCAN+rVV10, optB88-vdW and RPBE are single points on those structures. optB88-vdW is close kin to rev-vdW-DF2, so their agreement shows little, and RPBE has no dispersion, so it binds large fragments too weakly. A star marks what is adsorbed. Each fragment is alone in its cell on a clean face, where a film that grows is crowded and rough. Energies are electronic, with no zero-point energy unless they say so. The slab is Pt48Si48, with its lowest 48 atoms held, in a cell of 1.58 nm² by 25 Å, with a dipole correction. Its k-mesh is 2×2 shifted for structures and 2×2 shifted for energies, which are extrapolated from a Gaussian smearing of 0.2 eV. Each energy had a search for lower electronic states. rev-vdW-DF2's also tested for a magnet, and the other methods have spin only where it found one. Wavenumbers are with the slab held still, so by the reduced mass the stretch of a bond to one of its atoms is too low, by up to about half where that atom is much the lighter. Reactants and products are each at their lowest found, and apart, from runs that aren't among those timed here. Atoms count as bonded within 1.22 times the sum of their covalent radii plus 0.1 Å, and hollows of different stacking aren't told apart.", "search": "The learned potential PET-MAD began 18 scans and 40 guesses with the bonds half made, and refined the lowest, which it also tried at 24 other places. Another learned potential climbed from 32 copies of the lowest tops. DFT tried 3 of the lowest paths, and a lower one may exist. Moves between sites and conformers are taken to be faster than the step. One calculator jumped between all these structures, which is the likely cause of any warning on its trajectory's energy.", "known_errors": ["Against 15 barriers of small molecules on Ru, Rh, Ir and NiAl, derived from measurements (three are those of functionals that match molecular beams, one of them RPBE), the mean absolute error was 0.41 eV (46% of the mean size) in rev-vdW-DF2, 0.50 (55%) in r²SCAN+rVV10, 0.35 (39%) in optB88-vdW and 0.16 (18%) in RPBE. On average rev-vdW-DF2 put the 7 from the gas 0.56 eV (77%) too low, the 5 splittings on the surface 0.29 eV (31%) too low and the 3 recombinations 0.28 eV (22%) too high. In rev-vdW-DF2, 29 differences between them of over 0.2 eV (0.87 on average) were 58% off, and 86% had the right sign. So rev-vdW-DF2 missed our pass mark (0.2 eV and 25%, with differences under 50% off and 85% right in sign). RPBE met it. Trends between faces are barely tested. No measured case had a halogen, a precursor or a large ligand, or was on Mo or a silicide.", "In all 26 whole reactions that were checked against tabulated enthalpies (of metal halides, carbonyls and RuO₄), all four methods put the way from the gaseous precursor to the film too far uphill, by a mean 1.6 to 1.9 eV a molecule (47% to 57% of the mean size). Their spread doesn't show this error, and how it's shared among the steps is unknown.", "A random 162 steps were searched again on PET-MAD alone, about three times as hard and from another seed. In rev-vdW-DF2 its top was over 0.1 eV lower (about 14% of a typical barrier) in 24, and that much higher in 11. Only 10 of the lower ones were converged saddles that lead to the products, and those were at most 0.5 eV lower.", "As a test of the program alone, VASP made r²SCAN+rVV10 single points on the same structures for 1099 steps of smaller fragments without spin. Its barriers differed from our DFT code's by a mean 0.004 eV (0.6% of their mean size), and by at most 0.03."], "outcome": "The top is a saddle that was converged on DFT's forces, with a negative curvature along its mode. DFT relaxations from its two sides gave the structures before and after it. Those could stop at 0.05 eV/Å, so either may be a shelf and no true minimum. It's the highest point of a path of several stages, not all of which DFT followed.", "top_above_the_reactants_eV": {"rev-vdW-DF2": 1.5, "r²SCAN+rVV10": 1.74, "optB88-vdW": 1.49, "RPBE": 1.58, "range": "0.25 eV, 16% of their mean size (0.25 eV without RPBE)"}, "reaction_energy_eV": {"rev-vdW-DF2": 1.33, "r²SCAN+rVV10": 1.66, "optB88-vdW": 1.33, "RPBE": 1.21, "range": "0.45 eV, 33% of their mean size (0.33 eV without RPBE)", "signs": "agree"}, "rates": {"about": "By transition-state theory, at kT/h over the highest in free energy of the top and the two sides, with no tunnelling, diffusion or count of equivalent paths. Where two fragments meet, a constant is per site, and is to be multiplied by both coverages. The adsorbate's atoms vibrate harmonically on a rigid slab, with imaginary modes and those under 50 cm⁻¹ raised to that, which understates the entropy of what is loosely bound.", "°C": [200, 300, 400], "forward": {"rev-vdW-DF2_zero_point_change_to_the_top_eV": -0.03, "rev-vdW-DF2_prefactor_over_the_top_at_300_°C_per_s": "2.1e+13", "log10_rate_constant_per_s": {"rev-vdW-DF2": [-2.5, 0.4, 2.3], "r²SCAN+rVV10": [-5.0, -1.7, 0.6], "optB88-vdW": [-2.4, 0.4, 2.4], "RPBE": [-3.3, -0.3, 1.8], "range": [2.6, 2.1, 1.8], "range_without_RPBE": [2.6, 2.1, 1.8]}}, "backward": {"rev-vdW-DF2_zero_point_change_to_the_top_eV": 0.0, "rev-vdW-DF2_prefactor_over_the_top_at_300_°C_per_s": "8.5e+11", "log10_rate_constant_per_s": {"rev-vdW-DF2": [10.1, 10.4, 10.7], "r²SCAN+rVV10": [11.1, 11.2, 11.4], "optB88-vdW": [10.2, 10.5, 10.7], "RPBE": [8.1, 8.7, 9.2], "range": [3.0, 2.5, 2.2], "range_without_RPBE": [1.0, 0.8, 0.7]}}}, "in_rev-vdW-DF2": {"apart": {"PtCl2*": "Pt to 2 Pt and 2 Si; Cl to 1 Si", "H*": "H to 1 Si", "PtCl*": "Pt to 2 Pt and 2 Si", "HCl*": "no bond to the slab"}, "along_the_path": {"before": {"eV_against_the_top_on_the_structures_mesh": -0.17, "parting_Pt1–Cl2_Å": 2.56, "forming_Cl2–H4_Å": 1.31, "bonded": "Pt to 2 Pt and 2 Si; Cl to 1 Si"}, "top": {"eV_against_the_top_on_the_structures_mesh": 0.0, "parting_Pt1–Cl2_Å": 3.27, "forming_Cl2–H4_Å": 1.3, "bonded": "Pt to 2 Pt and 2 Si; Cl to 1 Si"}, "after": {"eV_against_the_top_on_the_structures_mesh": -0.02, "parting_Pt1–Cl2_Å": 4.35, "forming_Cl2–H4_Å": 1.31, "bonded": "Pt to 2 Pt and 2 Si; Cl to 1 Si"}}, "at_the_top": {"bonds_to_the_slab_Å": {"Pt1–Si(s)": [2.26, 2.4], "Pt1–Pt(s)": [2.88, 2.9], "Cl3–Si(s)": [2.24]}, "own_bonds_Å": {"Pt1–Cl3": 2.53, "Cl2–H4": 1.3}, "bader_charge_e": -1.2, "bader_charges_e": {"Pt1": -0.62, "Cl2": -0.29, "Cl3": -0.58, "H4": 0.28}, "work_function_eV": {"clean": 5.07, "with_it": 5.09}, "d_band_centre_of_the_bonded_atoms_when_clean_eV": -3.4, "largest_move_of_a_slab_atom_Å": 0.09, "wavenumbers_cm-1": "27i 35 41 49 80 91 128 148 186 258 268 2682", "structure_Å": "Pt1 0.00 0.00 1.41; Cl2 -2.97 0.14 2.76; Cl3 -0.30 -2.42 2.08; H4 -3.21 -0.49 1.65; Pt(s) 1.31 -0.58 -1.11; Pt(s) -1.47 0.37 -1.04; Si(s) 0.54 1.62 -0.07; Si(s) -0.64 -1.79 -0.05"}}, "run_times": ["a search for a fragment's poses with the learned potential PET-MAD (99 atoms): 730 s on 16 vCPUs (Intel Xeon).", "a search for a step's saddles with the learned potential PET-MAD (100 atoms): 1,776 s on 16 vCPUs (AMD EPYC).", "rev-vdW-DF2 search for a saddle and its ends in our DFT code, with the learned potential PET-MAD choosing the steps, 2 runs (100 atoms): 800 to 1,229 s each on 16 vCPUs (AMD EPYC, Intel Xeon).", "rev-vdW-DF2 relaxation of a slab in our DFT code (96 atoms): 43 s on 16 vCPUs (AMD EPYC).", "rev-vdW-DF2 single point on a slab in our DFT code, with a search for lower electronic states, 3 runs (96 to 100 atoms): 25 to 323 s each on 16 vCPUs (AMD EPYC).", "r²SCAN+rVV10 single point on a slab in our DFT code, with a search for lower electronic states, 2 runs (96 to 100 atoms): 137 to 223 s each on 16 vCPUs (AMD EPYC).", "optB88-vdW single point on a slab in our DFT code, with a search for lower electronic states, 2 runs (96 to 100 atoms): 42 to 61 s each on 16 vCPUs (AMD EPYC, Intel Xeon).", "RPBE single point on a slab in our DFT code, with a search for lower electronic states, 2 runs (96 to 100 atoms): 25 to 29 s each on 16 vCPUs (AMD EPYC).", "searches for saddles and their ends with a learned potential, and not DFT (100 atoms): 19 s on one shared H100.", "rev-vdW-DF2 force constants of an adsorbate by finite differences in our DFT code (100 atoms): 571 s on 16 vCPUs (AMD EPYC)."]}